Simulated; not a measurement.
{"formula": "RbBe2PH2", "space_group": "Cmcm", "property": "orbital make-up of the electronic states", "method": {"name": "r²SCAN, with Löwdin's projections of the states", "program": "our DFT code", "known_error": "In our tests on 61 crystals, our DFT code and VASP agreed within 0.05 eV on a centre and 1 point on a share nine times in ten, but another choice of orbitals often changes a share by 10 to 60% of itself, and typically moves a centre by 0.1 eV, or by 0.3 for an early metal's d and 0.7 for a metal's p."}, "notes": ["Our DFT code projects the states on free atoms' orbitals, made orthogonal by Löwdin's method, and our own script averages over energy, so counts and shares are approximate.", "A shell's centre is the mean energy of the middle 80% of its filled states, over all its element's atoms, and its marks are the means around their 10% and 90% points. Its count includes its share of the bonds, so a formally empty shell has one too.", "Energies are from the valence-band top, and states are counted down to −12 eV, or −17 for Rb 4p and P 3p. A shell may have gaps between its marks, so its centre is a mean and needn't be a level. Weight in a distant band can pull a mark far out, and the centre too.", "The shares of the highest filled and the lowest empty state are means over any states that are degenerate with them. Those within 0.3 eV can differ, since a flatter band nearby can outweigh that state.", "These states are calculated without spin–orbit coupling, which would split Rb 4p.", "The remaining notes are on the crystal's structure and ground state.", "The gap in r²SCAN is typically 20 to 30% too narrow, by our tests."], "caution": "Some of these results are doubtful; see the notes after them.", "values": {"filled_shells": {"Rb 4p": {"electrons_per_atom": 6.0, "centre_eV": -11.11, "lower_mark_eV": -11.3, "upper_mark_eV": -10.8}, "P 3p": {"electrons_per_atom": 4.0, "centre_eV": -1.41, "lower_mark_eV": -3.9, "upper_mark_eV": -0.5}, "H 1s": {"electrons_per_atom": 1.1, "centre_eV": -4.61, "lower_mark_eV": -6.6, "upper_mark_eV": -1.3}}, "shares_within_0.3_eV_of_the_valence_band_top_percent": {"P 3p": 70, "H 1s": 15, "the rest": 15}, "shares_within_0.3_eV_of_the_conduction_band_bottom_percent": {"H 1s": 14, "P 3p": 1, "the rest": 85}, "shares_of_the_highest_filled_state_percent": {"P 3p": 71, "H 1s": 16, "the rest": 13}, "shares_of_the_lowest_empty_state_percent": {"H 1s": 15, "the rest": 85}}, "structure": {"cell": {"a": 7.124, "b": 12.525, "c": 4.364}, "sites": [["Rb", "4c", 0, 0.1759, 0.25], ["Be", "8e", 0.3395, 0, 0], ["P", "4c", 0, 0.6181, 0.25], ["H", "8g", 0.214, 0.9551, 0.25]], "relaxed_in": "r²SCAN", "starting_structure": "a calculated one from the Alexandria database"}, "ground_state": {"method": "r²SCAN", "program": "our DFT code", "energy_above_hull_meV_per_atom": 0, "magnetic_order": "none"}, "notes_on_the_results": {"notes": ["The highest energy at which Rb 4p holds most of the states is −10.94 eV, with no empty range between that and the next filled states.", "The rest of the states lies in shells that aren't named, such as most elements' outer s, or in no orbital, as between the atoms. At the conduction-band bottom it is so large that the named shells are a poor description. Most metals' empty p shells aren't projected on, so their neighbours' counts and shares take in part of that weight."]}, "run_times": {"this_property": ["Our DFT code, r²SCAN single point with density of states (12 atoms, 96 k-points, 1,053-point k-mesh for the density of states): 12 s on 16 vCPUs (Intel Xeon)."]}}